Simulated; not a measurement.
{"formula": "PmGdV2O8", "space_group": "I-4m2", "property": "relaxed structure and formation energy", "method": {"name": "r²SCAN", "program": "our DFT code", "known_error": "On compounds of trivalent lanthanides with 4f in the core in our tests, it missed measured volumes by 1.5% and five formation enthalpies by 0.1 eV per atom on average. Its competing phases and elements may have used any of our builds. Put on one zero, their energies agreed within 0.13 meV per atom in nine of ten, but about one magnetic run in fifty ended in another state."}, "notes": ["A learned potential took the relaxation's first steps, and DFT finished it. No distortion of lower symmetry was looked for, except any that an order of spins or orbitals brings, so the crystal may be unstable against one.", "The hull is built from a list of measured and predicted phases of these elements, in the same method. Most of those were relaxed by a learned potential and then loosely by DFT, which in a few left the potential's cell as it was.", "The density takes Pm's mass number as 145.", "A label such as V1 counts that element's sites, in the structure's order.", "Our list of phases has no other structure of this formula, so none was compared.", "Pm is calculated as trivalent, with its 4f electrons held in the core, so their moment and levels are left out. Its PAW file is pslibrary's, regenerated with an added f projector that was set by agreement with VASP.", "Holding 4f in the core leaves false steps in formation energy from one lanthanide to the next. In our tests against measurement, and relative to La₂O₃, the sesquioxides in plain r²SCAN are bound too weakly by 0.4 eV for each Pr, 0.25 for Nd and 0.1 for Sm, and too strongly by up to 0.1 for Tb to Er and 0.2 for Tm. Gd's and Lu's, with 4f in the valence, are 0.15 and 0.2 too weak on that scale. The steps are smaller in alloys. The energy above the hull mostly cancels these steps. A frozen 4f shell overstates the lanthanides' contraction. In our r²SCAN tests against measured cells, insulators' volumes were typically 2% too large with Pr or Nd and 1 to 2% too small with Dy to Tm, against 0.5% too large with Y, La or Lu.", "Promethium has no stable isotope, so this crystal is radioactive.", "The gap in r²SCAN is usually too narrow, but the 4f levels that are left out, above all Pr's and Tb's, can really lie inside a wide gap, and make the real one narrower still.", "r²SCAN can choose the wrong magnetic order, or give one to a crystal that really has none."], "caution": "Some of these results are doubtful; see the notes after them.", "structure": {"cell": {"a": 7.265, "c": 6.37}, "sites": [["Pm", "2a", 0, 0, 0], ["Gd", "2c", 0, 0.5, 0.25], ["V", "2b", 0, 0, 0.5], ["V", "2d", 0, 0.5, 0.75], ["O", "8i", 0.1825, 0, 0.6695], ["O", "8i", 0.3201, 0, 0.0777]], "relaxed_in": "r²SCAN", "before_relaxation": {"source": "a guess, made by putting other elements into another crystal's structure, and relaxing or resizing it with learned potentials", "space_group": "I-4m2", "cell": {"a": 7.325, "c": 6.434}, "sites": [["Pm", "2a", 0, 0, 0], ["Gd", "2c", 0, 0.5, 0.25], ["V", "2b", 0, 0, 0.5], ["V", "2d", 0, 0.5, 0.75], ["O", "8i", 0.1835, 0, 0.6721], ["O", "8i", 0.3188, 0, 0.0755]]}}, "values": {"formation_energy_eV_per_atom": -3.257, "energy_above_hull_meV_per_atom": 1, "band_gap_eV": 3.34, "gap_is_direct": true, "least_direct_gap_eV": 3.34, "density_g_per_cm3": 5.26, "volume_Å3_per_atom": 14.01, "magnetic_order_without_the_4f_moments_of_Pm": "ferromagnetic", "kind_of_order_is_decided_in_this_method": false, "net_moment_without_the_4f_moments_of_Pm_μB_per_formula_unit": 7.0, "dimensions_of_bonding": 3, "is_polar": false, "nearest_neighbours_Å": {"V–O": 1.71, "Gd–O": 2.36, "Pm–O": 2.38}, "neighbours": {"Pm": "8 O (4 at 2.38 and 4 at 2.49 Å)", "Gd": "8 O (4 at 2.36 and 4 at 2.46 Å) [distorted GdO₈ triangular dodecahedron]", "V1": "4 O at 1.71 Å [VO₄ tetrahedron, angles 102 to 113°]", "V2": "4 O at 1.71 Å [VO₄ tetrahedron, angles 100 to 114°]", "O1": "1 V at 1.71 Å, 1 Gd at 2.36 Å and 1 Pm at 2.49 Å", "O2": "1 V at 1.71 Å, 1 Pm at 2.38 Å and 1 Gd at 2.46 Å"}, "shortest_distances_of_other_pairs_Å": {"Pm–V": 3.18, "Gd–V": 3.18, "Pm–Gd": 3.97, "V–V": 3.97}, "lowest_mixture_of_other_formulas": [{"formula": "GdVO4", "space_group": "I4_1/amd", "share_of_atoms": 0.5, "formation_energy_eV_per_atom": -3.251, "structure_is_from": "the Materials Project"}, {"formula": "PmVO4", "space_group": "I4_1/amd", "share_of_atoms": 0.5, "formation_energy_eV_per_atom": -3.267, "structure_is_by_analogy": true}], "energy_above_that_mixture_meV_per_atom": 1}, "notes_on_the_results": {"notes": ["Through its 8 O, Pm shares edges with 4 Gd and 2 V, and corners with 4 V. Through its 8 O, Gd shares edges with 4 Pm and 2 V, and corners with 4 V. Through its 4 O, V1 shares edges with 2 Pm, and corners with 4 Gd. Through its 4 O, V2 shares edges with 2 Gd, and corners with 4 Pm.", "The formation energy is relative to double hcp Pm, ferromagnetic hcp Gd, bcc V and O₂ molecules.", "The relaxed crystal is itself among the listed phases, one built by analogy with a form of GdYV₂O₈.", "The magnetic order is undecided, since the lowest states are too close to rank with confidence.", "The band gap is direct, at Γ. Both edges of the gap belong to the majority spin."]}, "run_times": {"relaxation_and_ground_state": ["The learned potential PET-OMat, first guess at the structure, which DFT may not use (12 atoms): 9 s on 4 vCPUs (Intel Xeon).", "Our DFT code, r²SCAN single point, 8 runs (spin-polarised): from 13 s (12 atoms, 32 k-points, light settings) to 58 s (12 atoms, 256 k-points) on 4 vCPUs (Intel Xeon), summing to 4.0 min.", "Our DFT code, r²SCAN single point, 2 runs (spin-polarised): 52 s (24 atoms, 128 k-points) and 82 s (48 atoms, 4×4×4 k-mesh) on 16 vCPUs (Intel Xeon).", "Our DFT code, r²SCAN relaxation (12 atoms, 4×4×4 k-mesh, spin-polarised, 6 steps): 27 s on 4 vCPUs (Intel Xeon).", "Our DFT code, r²SCAN single point with band energies (12 atoms, 256 k-points, bands at 60 k-points, spin-polarised): 11 s on 16 vCPUs (Intel Xeon).", "Our DFT code, r²SCAN single point with band energies (12 atoms, 256 k-points, bands at 4 k-points, spin-polarised): 55 s on 4 vCPUs (Intel Xeon).", "Together these used 61 vCPU-minutes."]}}